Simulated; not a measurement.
{"step": "MoF3* → MoF2* + F*", "face": "tetragonal MoSi₂(112)", "about": "Part of a network of reactions for the thermal atomic layer deposition of MoSi2 on itself. The slab was cut from the crystal at rev-vdW-DF2's lattice (a = 3.215, c = 7.867 Å), and is 8.3 Å thick, with its lowest 57% of atoms held and Si outermost. In rev-vdW-DF2 it had the lowest surface energy of 19 endings of 9 low-index faces that aren't polar, each in its smallest cell, at chemical potentials midway between those of the film's equilibria with its two neighbouring solids. In rev-vdW-DF2's tests of this slab with Cl, CO and an adatom, a finer k-mesh than the energies' moved an energy of adsorption by up to 0.02 eV (1.8%), a wider cell (where the site was the same) by 0.03 eV (2.3%), and more held layers by 0.09 eV (7.4%), where the percentages are of those energies' mean size. Its outer atoms shift off their symmetric places, in patterns that lie within 0.02 eV a cell of one another. The film is taken to be this form of the crystal, though it may grow in another, or be amorphous.", "method": "Plane-wave PAW DFT in our DFT code. rev-vdW-DF2 made the structures and vibrations, from starts that learned potentials proposed, and r²SCAN+rVV10, optB88-vdW and RPBE are single points on those structures. optB88-vdW is close kin to rev-vdW-DF2, so their agreement shows little, and RPBE has no dispersion, so it binds large fragments too weakly. A star marks what is adsorbed. Each fragment is alone in its cell on a clean face, where a film that grows is crowded and rough. Energies are electronic, with no zero-point energy unless they say so. The slab is Mo24Si60, with its lowest 48 atoms held, in a cell of 1.24 nm² by 25 Å, with a dipole correction. Its k-mesh is 2×2 shifted for structures and 3×3 for energies, which are extrapolated from a Gaussian smearing of 0.2 eV. Each energy had a search for lower electronic states. rev-vdW-DF2's also tested for a magnet, and the other methods have spin only where it found one. Wavenumbers are with the slab held still, so by the reduced mass the stretch of a bond to one of its atoms is too low, by up to about half where that atom is much the lighter. Reactants and products are each at their lowest found, and apart, from runs that aren't among those timed here. Atoms count as bonded within 1.22 times the sum of their covalent radii plus 0.1 Å, and hollows of different stacking aren't told apart.", "search": "The learned potential PET-MAD began 18 scans and 40 guesses with the bonds half made, and refined the lowest, which it also tried at 24 other places. Another learned potential climbed from 32 copies of the lowest tops. DFT tried 1 of the lowest paths, and a lower one may exist. Moves between sites and conformers are taken to be faster than the step. One calculator jumped between all these structures, which is the likely cause of any warning on its trajectory's energy.", "known_errors": ["Against 15 barriers of small molecules on Ru, Rh, Ir and NiAl, derived from measurements (three are those of functionals that match molecular beams, one of them RPBE), the mean absolute error was 0.41 eV (46% of the mean size) in rev-vdW-DF2, 0.50 (55%) in r²SCAN+rVV10, 0.35 (39%) in optB88-vdW and 0.16 (18%) in RPBE. On average rev-vdW-DF2 put the 7 from the gas 0.56 eV (77%) too low, the 5 splittings on the surface 0.29 eV (31%) too low and the 3 recombinations 0.28 eV (22%) too high. In rev-vdW-DF2, 29 differences between them of over 0.2 eV (0.87 on average) were 58% off, and 86% had the right sign. So rev-vdW-DF2 missed our pass mark (0.2 eV and 25%, with differences under 50% off and 85% right in sign). RPBE met it. Trends between faces are barely tested. No measured case had a halogen, a precursor or a large ligand, or was on Mo or a silicide.", "In all 26 whole reactions that were checked against tabulated enthalpies (of metal halides, carbonyls and RuO₄), all four methods put the way from the gaseous precursor to the film too far uphill, by a mean 1.6 to 1.9 eV a molecule (47% to 57% of the mean size). Their spread doesn't show this error, and how it's shared among the steps is unknown.", "A random 162 steps were searched again on PET-MAD alone, about three times as hard and from another seed. In rev-vdW-DF2 its top was over 0.1 eV lower (about 14% of a typical barrier) in 24, and that much higher in 11. Only 10 of the lower ones were converged saddles that lead to the products, and those were at most 0.5 eV lower.", "As a test of the program alone, VASP made r²SCAN+rVV10 single points on the same structures for 1099 steps of smaller fragments without spin. Its barriers differed from our DFT code's by a mean 0.004 eV (0.6% of their mean size), and by at most 0.03."], "outcome": "The top is a saddle that was converged on DFT's forces, with a negative curvature along its mode. DFT relaxations from its two sides gave the structures before and after it. Those could stop at 0.05 eV/Å, so either may be a shelf and no true minimum.", "top_above_the_reactants_eV": {"rev-vdW-DF2": 0.06, "r²SCAN+rVV10": 0.1, "optB88-vdW": 0.04, "RPBE": 0.02, "range": "0.08 eV, of values near zero (0.06 eV without RPBE)"}, "reaction_energy_eV": {"rev-vdW-DF2": -0.35, "r²SCAN+rVV10": -0.31, "optB88-vdW": -0.5, "RPBE": -0.39, "range": "0.19 eV, 49% of their mean size (0.19 eV without RPBE)", "signs": "agree"}, "rates": {"about": "By transition-state theory, at kT/h over the highest in free energy of the top and the two sides, with no tunnelling, diffusion or count of equivalent paths. Where two fragments meet, a constant is per site, and is to be multiplied by both coverages. The adsorbate's atoms vibrate harmonically on a rigid slab, with imaginary modes and those under 50 cm⁻¹ raised to that, which understates the entropy of what is loosely bound.", "°C": [200, 300, 400], "forward": {"rev-vdW-DF2_zero_point_change_to_the_top_eV": -0.02, "rev-vdW-DF2_prefactor_over_the_top_at_300_°C_per_s": "6.8e+12", "log10_rate_constant_per_s": {"rev-vdW-DF2": [12.3, 12.5, 12.5], "r²SCAN+rVV10": [12.0, 12.1, 12.3], "optB88-vdW": [12.5, 12.6, 12.7], "RPBE": [12.8, 12.8, 12.8], "range": [0.8, 0.7, 0.5], "range_without_RPBE": [0.5, 0.5, 0.4]}}, "backward": {"rev-vdW-DF2_zero_point_change_to_the_top_eV": -0.01, "rev-vdW-DF2_prefactor_over_the_top_at_300_°C_per_s": "3.5e+12", "log10_rate_constant_per_s": {"rev-vdW-DF2": [8.2, 9.0, 9.5], "r²SCAN+rVV10": [8.3, 9.0, 9.6], "optB88-vdW": [6.8, 7.8, 8.5], "RPBE": [8.2, 9.0, 9.5], "range": [1.5, 1.2, 1.1], "range_without_RPBE": [1.5, 1.2, 1.1]}}}, "in_rev-vdW-DF2": {"apart": {"MoF3*": "Mo to 2 Mo and 5 Si; F to 1 Si (×2)", "MoF2*": "Mo to 1 Mo and 4 Si; F to 1 Si (×2)", "F*": "F to 1 Si"}, "along_the_path": {"before": {"eV_against_the_top_on_the_structures_mesh": -0.06, "parting_Mo1–F2_Å": 2.3, "bonded": "Mo to 2 Mo and 5 Si; F to 1 Si (×2)"}, "top": {"eV_against_the_top_on_the_structures_mesh": 0.0, "parting_Mo1–F2_Å": 2.65, "bonded": "Mo to 2 Mo and 5 Si; F to 1 Si (×2)"}, "after": {"eV_against_the_top_on_the_structures_mesh": -0.51, "parting_Mo1–F2_Å": 3.13, "bonded": "Mo to 2 Mo and 5 Si; F to 1 Si (×2)"}}, "at_the_top": {"bonds_to_the_slab_Å": {"Mo1–Si(s)": [2.5, 2.5, 2.68, 2.68, 2.73], "Mo1–Mo(s)": [3.25, 3.34], "F2–Si(s)": [1.69], "F4–Si(s)": [1.81]}, "own_bonds_Å": {"Mo1–F3": 1.87, "Mo1–F4": 2.2}, "bader_charge_e": -1.31, "bader_charges_e": {"Mo1": 0.94, "F2": -0.85, "F3": -0.58, "F4": -0.82}, "work_function_eV": {"clean": 4.58, "with_it": 5.19}, "d_band_centre_of_the_bonded_atoms_when_clean_eV": -0.28, "largest_move_of_a_slab_atom_Å": 0.3, "wavenumbers_cm-1": "133i 70 117 156 168 175 191 203 263 400 522 626", "structure_Å": "Mo1 0.00 0.00 0.95; F2 -1.87 -1.82 1.41; F3 -0.10 -0.16 2.81; F4 1.50 1.49 1.54; Si(s) 0.01 0.10 -1.78; Mo(s) -0.72 2.50 -1.14; Mo(s) 2.41 -0.62 -1.13; Si(s) 1.67 1.71 -0.25; Si(s) -1.71 -1.66 -0.26; Si(s) -2.18 0.83 0.03; Si(s) 0.82 -2.18 0.04"}}, "notes": ["Past the top further bonds part, to give MoF* + 2 F*, so the path doesn't end at the equation's products, and any backward rate follows only from detailed balance."], "doubts": ["Some of these results are doubtful; see the notes after them."], "notes_on_the_results": {"doubts": ["MoF2* moves distant atoms of the slab by up to 0.54 Å, so its energy may include a change of the face itself."]}, "run_times": ["a search for a fragment's poses with the learned potential PET-MAD (88 atoms): 305 s on 16 vCPUs (AMD EPYC).", "a search for a step's saddles with the learned potential PET-MAD (88 atoms): 915 s on 16 vCPUs (AMD EPYC).", "rev-vdW-DF2 search for a saddle and its ends in our DFT code, with the learned potential PET-MAD choosing the steps (88 atoms): 366 s on 16 vCPUs (AMD EPYC).", "rev-vdW-DF2 relaxation of a slab in our DFT code (84 atoms): 23 s on 16 vCPUs (AMD EPYC).", "rev-vdW-DF2 single point on a slab in our DFT code, with a search for lower electronic states, 3 runs (84 to 88 atoms): 16 to 231 s each on 16 vCPUs (AMD EPYC).", "r²SCAN+rVV10 single point on a slab in our DFT code, with a search for lower electronic states, 2 runs (84 to 88 atoms): 92 to 93 s each on 16 vCPUs (AMD EPYC).", "optB88-vdW single point on a slab in our DFT code, with a search for lower electronic states, 2 runs (84 to 88 atoms): 29 to 41 s each on 16 vCPUs (AMD EPYC).", "RPBE single point on a slab in our DFT code, with a search for lower electronic states, 2 runs (84 to 88 atoms): 28 to 41 s each on 16 vCPUs (AMD EPYC).", "searches for saddles and their ends with a learned potential, and not DFT (88 atoms): 24 s on one shared H100.", "rev-vdW-DF2 force constants of an adsorbate by finite differences in our DFT code (88 atoms): 215 s on 16 vCPUs (AMD EPYC)."]}